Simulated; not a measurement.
{"formula": "Ca2BiGaO6", "space_group": "P2_1/c", "property": "effective masses", "method": {"name": "r²SCAN without spin–orbit coupling or phonons, as the bare bands' conductivity masses, averaged over each edge's carriers at 300 K", "program": "The DFT code and BoltzTraP2 26.3.1", "known_error": "We have no test on bands as narrow as its holes', whose masses depend strongly on the functional, and whose real carriers often hop as small polarons, while in our tests the electrons' masses of 12 semiconductors were 8% off HSE06's."}, "notes": ["A carrier's mass is the harmonic mean over directions.", "The distance to the next band is the least at one k-point, among the states within 0.1 eV of the edge.", "Spin–orbit coupling on its heavy atoms can change the masses markedly.", "Coordinates of k are in the reciprocal axes of the conventional cell.", "The remaining notes are on the crystal's structure and ground state.", "The gap in r²SCAN is typically 20 to 30% too narrow, by our tests."], "values": {"electron_mass_mₑ": 0.64, "electron_masses_by_direction_mₑ": {"along b": 0.53, "at 4° from the normal to the ab plane": 0.64, "at 4° from a": 0.79}, "electron_density_of_states_mass_mₑ": 0.62, "effective_density_of_conduction_states_at_300_K_per_cm3": 1.2e+19, "conduction_bottom_at": "Γ", "distance_to_the_next_conduction_band_eV": 1.43, "hole_mass_mₑ": 3.9, "hole_masses_by_direction_mₑ": {"at 9° from a": 3.0, "along b": 3.9, "at 9° from the normal to the ab plane": 5.7}, "hole_density_of_states_mass_mₑ": 6.5, "effective_density_of_valence_states_at_300_K_per_cm3": 4.2e+20, "valence_top_at": "zone-boundary point k = (0.5, 0.5, −0.5)", "distance_to_the_next_valence_band_eV": 0.0}, "structure": {"cell": {"a": 5.487, "b": 5.65, "c": 9.539, "beta": 124.71}, "sites": [["Ca", "4e", 0.2663, 0.0554, 0.7512], ["Bi", "2a", 0, 0, 0], ["Ga", "2d", 0.5, 0, 0.5], ["O", "4e", 0.1553, 0.0369, 0.2575], ["O", "4e", 0.2585, 0.6955, 0.0529], ["O", "4e", 0.3626, 0.2083, 0.0536]], "relaxed_in": "r²SCAN", "starting_structure": "a calculated one from the Alexandria database"}, "ground_state": {"method": "r²SCAN", "program": "dft", "energy_above_hull_meV_per_atom": 8, "magnetic_order": "none"}, "notes_on_the_results": {"notes": ["Two bands meet at the valence top."]}, "run_times": {"this_property": ["r²SCAN single point with band energies, 5 runs (20 atoms, 36 k-points): from 10 s (bands at 67 k-points) to 19 s (bands at 320 k-points) on 16 vCPUs (AMD EPYC), summing to 83 s.", "r²SCAN single point with band energies (20 atoms, 36 k-points, bands at 1 k-point): 10 s on 4 vCPUs (AMD EPYC).", "BoltzTraP2, band interpolation and Boltzmann transport (20 atoms, 11 bands, 583 irreducible k-points): 7 s on 4 vCPUs (Intel Xeon).", "Together these used 23 vCPU-minutes."]}}